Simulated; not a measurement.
{"formula": "ZrNb5Ru6", "space_group": "P2/m", "property": "electric field gradients and quadrupole couplings", "method": {"name": "r²SCAN", "program": "dft", "known_error": "In our tests on 74 crystals, none a known magnet or with a U, 83 quadrupole couplings lay typically 10% from the measured ones, but small ones can be far off, and in four salts with nearly degenerate d orbitals Fe's Mössbauer splittings were mostly 1.6 to 3 times too large."}, "notes": ["The gradients are for atoms at rest. Vzz is the tensor's principal value of largest size. A coupling is the size of eQVzz/h, for the isotope's tabulated quadrupole moment Q (Stone, IAEA, INDC(NDS)-0833, 2021). A site's number counts its element's sites in the structure's order.", "The gradients are those of the magnetic state, whose order, uneven filling of the orbitals or slight distortion can give a site a gradient or an asymmetry that the structure's symmetry forbids. Where it makes a site's atoms differ, the largest is given. An NQR line leaves out the hyperfine field of that order, which would split it."], "caution": "Some of these results are doubtful; see the notes after them.", "values": {"sites": {"Zr": {"Vzz_1e21_V_per_m2": 2.07, "asymmetry": 0.83, "isotope": "91Zr", "quadrupole_coupling_size_MHz": 8.82, "highest_NQR_line_MHz": 2.4}, "Nb1": {"Vzz_1e21_V_per_m2": 2.1, "asymmetry": 0.48, "Vzz_axis": "at 68° to its shortest bond (to Ru)", "isotope": "93Nb", "quadrupole_coupling_size_MHz": 16.2, "highest_NQR_line_MHz": 2.66}, "Nb2": {"Vzz_1e21_V_per_m2": -1.51, "asymmetry": 0.51, "Vzz_axis": "at 57° to its shortest bond (to Nb)", "isotope": "93Nb", "quadrupole_coupling_size_MHz": 11.7, "highest_NQR_line_MHz": 1.91}, "Nb3": {"Vzz_1e21_V_per_m2": -0.88, "asymmetry": 0.53, "Vzz_axis": "at 34° to its shortest bond (to Ru)", "isotope": "93Nb", "quadrupole_coupling_size_MHz": 6.82, "highest_NQR_line_MHz": 1.11}, "Ru1": {"Vzz_1e21_V_per_m2": 5.05, "asymmetry": 0.37, "isotope": "101Ru", "quadrupole_coupling_size_MHz": 56.1, "highest_NQR_line_MHz": 16.4}, "Ru2": {"Vzz_1e21_V_per_m2": 3.24, "asymmetry": 0.75, "isotope": "101Ru", "quadrupole_coupling_size_MHz": 36.0, "highest_NQR_line_MHz": 9.93}}}, "structure": {"cell": {"a": 4.513, "b": 6.209, "c": 7.058, "beta": 103.7}, "sites": [["Zr", "1a", 0, 0, 0], ["Nb", "1b", 0, 0.5, 0], ["Nb", "2m", 0.3596, 0, 0.6506], ["Nb", "2n", 0.3596, 0.5, 0.6525], ["Ru", "2j", 0.5, 0.2559, 0], ["Ru", "4o", 0.1224, 0.2533, 0.3166]], "relaxed_in": "r²SCAN", "starting_structure": "a calculated one from the Alexandria database"}, "ground_state": {"method": "r²SCAN", "program": "dft", "energy_above_hull_meV_per_atom": 47, "magnetic_order": "antiferromagnetic"}, "notes_on_the_results": {"notes": ["By Löwdin's projections, Nb1's d orbitals hold 4.11 electrons, and dxy + dx²−y² − (dxz + dyz)/2 − dz² is +0.04, with z along the axis of Vzz; Nb2's d orbitals hold 4.17 electrons, and dxy + dx²−y² − (dxz + dyz)/2 − dz² is −0.02, with z along the axis of Vzz; Nb3's d orbitals hold 4.16 electrons, and dxy + dx²−y² − (dxz + dyz)/2 − dz² is −0.06, with z along the axis of Vzz. These counts move charge from anions to cations, so they compare only between sites with like neighbours, and to about 0.03 electron. A positive imbalance makes Vzz more positive, but uneven p orbitals, which aren't counted, often outweigh it.", "At Zr, Ru1 and Ru2, a coarser mesh of k-points may change the gradient by up to a quarter, or by 0.04 × 10²¹ V/m² where it is small.", "Where the asymmetry is near 1, Vzz's sign and axis say little.", "The remaining notes are on the crystal's structure and ground state.", "DFT often gives a metal weak moments that the real one lacks, so this one's may not be real."]}, "run_times": {"this_property": ["r²SCAN single point with electric field gradients, 2 runs (24 atoms, spin-polarised): 3.2 min (240 k-points) and 4.5 min (480 k-points) on 16 vCPUs (Intel Xeon).", "r²SCAN single point (24 atoms, 240 k-points, spin-polarised): 3.0 min on 16 vCPUs (Intel Xeon).", "Together these used 2.9 vCPU-hours."]}}